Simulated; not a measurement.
{"formula": "La6Au2PN", "space_group": "P2_1/c", "property": "electric field gradients and quadrupole couplings", "method": {"name": "r²SCAN+rVV10", "program": "dft", "known_error": "These runs use's own PAW data, which differ from the ground state's."}, "notes": ["The gradients are for atoms at rest. Vzz is the tensor's principal value of largest size. A coupling is the size of eQVzz/h, for the isotope's tabulated quadrupole moment Q (Stone, IAEA, INDC(NDS)-0833, 2021). A site's number counts its element's sites in the structure's order.", "Spin–orbit coupling is left out, which can move the gradients at and beside Au. In our tests it moved some heavy elements' by next to nothing, and Bi's in Bi₂Se₃ by over half."], "caution": "Some of these results are doubtful; see the notes after them.", "structure": {"cell": {"a": 7.02, "b": 7.584, "c": 12.605, "beta": 123.34}, "sites": [["La", "4e", 0.1378, 0.038, 0.2615], ["La", "4e", 0.2595, 0.6764, 0.0575], ["La", "4e", 0.394, 0.2073, 0.0625], ["Au", "4e", 0.2986, 0.0878, 0.7551], ["P", "2a", 0, 0, 0], ["N", "2d", 0.5, 0, 0.5]], "relaxed_in": "r²SCAN+rVV10", "starting_structure": "a calculated one from the Alexandria database"}, "values": {"sites": {"La1": {"Vzz_1e21_V_per_m2": -16.9, "asymmetry": 0.81, "isotope": "139La", "quadrupole_coupling_size_MHz": 84.3, "highest_NQR_line_MHz": 16.8}, "La2": {"Vzz_1e21_V_per_m2": -21.4, "asymmetry": 0.21, "isotope": "139La", "quadrupole_coupling_size_MHz": 106, "highest_NQR_line_MHz": 22.7}, "La3": {"Vzz_1e21_V_per_m2": -19.6, "asymmetry": 0.3, "isotope": "139La", "quadrupole_coupling_size_MHz": 97.7, "highest_NQR_line_MHz": 20.7}, "Au": {"Vzz_1e21_V_per_m2": 14.6, "asymmetry": 0.93, "Vzz_axis": "at 23° to its shortest bond (to La)", "isotope": "197Au", "quadrupole_coupling_size_MHz": 193, "highest_NQR_line_MHz": 110}, "P": {"Vzz_1e21_V_per_m2": -0.46, "asymmetry": 0.87}, "N": {"Vzz_1e21_V_per_m2": 1.14, "asymmetry": 0.49, "isotope": "14N", "quadrupole_coupling_size_MHz": 0.563, "highest_NQR_line_MHz": 0.491}}}, "ground_state": {"method": "r²SCAN+rVV10", "program": "dft", "energy_above_hull_meV_per_atom": 56, "magnetic_order": "none"}, "notes_on_the_results": {"notes": ["By Löwdin's projections in the DFT code, Au's d orbitals hold 9.52 electrons, and dxy + dx²−y² − (dxz + dyz)/2 − dz² is +0.02, with z along the axis of Vzz. These counts move charge from anions to cations, so they compare only between sites with like neighbours, and to about 0.03 electron. A positive imbalance makes Vzz more positive, but uneven p orbitals, which aren't counted, often outweigh it.", "The gradient at Au is less sure than the known error says. Those of linear gold(I) were 11 to 38% too small, and those of square-planar gold(III) up to 1.9 mm/s off, most of all where the measured one is near zero.", "At La1, La2, La3, P and N, a coarser mesh of k-points may change the gradient by up to a quarter, or by 0.04 × 10²¹ V/m² where it is small.", "Where the asymmetry is near 1, Vzz's sign and axis say little."]}, "run_times": {"this_property": ["r²SCAN+rVV10 single point with electric field gradients (20 atoms, 336 k-points): 2.3 min on 16 vCPUs (Intel Xeon).", "r²SCAN+rVV10 single point with electric field gradients on a coarser k-mesh as a check (20 atoms, 168 k-points): 1.9 min on 4 vCPUs (Intel Xeon).", "r²SCAN+rVV10 single point (20 atoms, 168 k-points): 75 s on 16 vCPUs (Intel Xeon).", "Together these used 65 vCPU-minutes."]}}